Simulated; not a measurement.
{"formula": "Mg4TiN4", "space_group": "P-1", "property": "point defect", "of": {"defect": "Mg on Ti's site"}, "method": {"name": "r²SCAN supercell at one k-point, searched from several starting structures in PBEsol, corrected for its size, and set against HSE06's band edges", "program": "VASP 6.6.1, with our DFT code for the band edges and the permittivity, and pydefect 0.10.1 for the correction"}, "notes": ["Charges from +4 to −2 were calculated, in a supercell of 72 atoms whose images lie 10.2 Å apart. There, at one mean-value k-point, away from Γ, VASP relaxed 31 defect structures with PBEsol, and then, with r²SCAN, the best at each charge that the defect held. A relaxation stops, often at its first step in the second functional, once it is predicted to gain under 4 meV more in the first or 8 meV in the second, and that gain is counted. One that runs out of steps may have up to 50 meV left. The size correction (after Kumagai and Oba) uses a static permittivity of 11.7 to 13.0 by axis.", "Aligned by the mean electrostatic potential, HSE06's valence-band top lies 0.58 eV below r²SCAN's, and its conduction-band bottom 0.01 eV below r²SCAN's, whose gap is 2.22 eV with the supercell's settings. Unless it is said below, a deep level stays put while those edges move, so its depth changes by that edge's shift.", "N₂ is taken as no richer than at 1000 K and 1 bar, and all else is at 0 K.", "Each charge's spin was chosen at a k-point that splits degenerate levels, and in PBEsol unless another came close there, so a higher one may be the true one. This Mg has no valence electron left to give once the defect's charge is −2, so at 0 the further holes are on the host's atoms. Only the nearest neighbours are listed, so longer bonds may be left out. HSE06 often makes so wide a gap too narrow, by a few tenths of an eV or, in the widest, by over 2 eV, so levels may lie further from one edge or both than is given, and one just inside the true gap may be missed. The edges' error also passes into the formation energies of charged states, and of those with a shallow or localised carrier.", "The remaining notes are on the crystal's structure and ground state.", "The gap in r²SCAN is typically 20 to 30% too narrow, by our tests."], "caution": "Some of these results are doubtful; see the notes after them.", "structure": {"cell": {"a": 5.424, "b": 5.443, "c": 8.218, "alpha": 70.68, "beta": 83.59, "gamma": 68.87}, "sites": [["Mg", "2i", 0.2267, 0.3235, 0.2957], ["Mg", "2i", 0.2366, 0.5549, 0.9259], ["Mg", "2i", 0.242, 0.9793, 0.0867], ["Mg", "2i", 0.2548, 0.7401, 0.5028], ["Ti", "2i", 0.2222, 0.1072, 0.7301], ["N", "2i", 0.0063, 0.9148, 0.696], ["N", "2i", 0.01, 0.309, 0.8792], ["N", "2i", 0.3404, 0.3196, 0.5267], ["N", "2i", 0.4929, 0.8088, 0.8915]], "relaxed_in": "r²SCAN", "starting_structure": "a calculated one from the Materials Project"}, "values": {"host_band_gap_eV": 2.78, "stable_charges": [0, -1, -2], "further_charges_may_be_stable": true, "transition_levels": [{"charges": "0/-1", "above_valence_band_eV": 0.89, "below_conduction_band_eV": 1.89}, {"charges": "-1/-2", "above_valence_band_eV": 1.69, "below_conduction_band_eV": 1.09}], "formation_energy_with_fermi_level_at_valence_band_top_eV": {"0": 3.23, "-1": 4.12, "-2": 5.81}, "formation_energy_with_fermi_level_in_mid_gap_eV": 2.73, "growth_for_these_energies": {"favours_the_defect": "most", "chemical_potentials_from_elements_at_0_K_eV": {"Mg": -0.85, "Ti": -3.35}, "in_equilibrium_with": ["the phases into which the crystal would decompose, in its place", "N₂ gas at 1000 K and 1 bar", "solid Mg₃N₂ from the Materials Project", "solid MgTiN₂ from the Materials Project"]}, "opposite_growth": {"chemical_potentials_from_elements_at_0_K_eV": {"Mg": 0.0, "Ti": -1.65}, "in_equilibrium_with": ["the phases into which the crystal would decompose, in its place", "elemental Mg", "solid Mg₃N₂ from the Materials Project", "solid MgTiN₂ from the Materials Project"], "adds_to_formation_energy_eV": 0.85}, "unpaired_electrons": {"0": 0, "-1": 1, "-2": 0}, "capture_of_a_carrier": {"charge_before": -2, "captures": "hole", "zero_phonon_line_eV": 1.69, "relaxation_energy_eV": 0.56, "mean_phonon_energy_meV": 49, "huang_rhys_factor": 11.5, "classical_barrier_to_nonradiative_capture_eV": 0.57, "emission_peak_if_radiative_eV": 1.13, "emission_width_at_300_K_eV": 0.45}}, "ground_state": {"method": "r²SCAN", "program": "our DFT code", "energy_above_hull_meV_per_atom": 34, "magnetic_order": "none"}, "notes_on_the_results": {"notes": ["At a charge of −2, it has 4 N at 1.99 to 2.13 Å, where Ti had 4 N at 1.89 to 1.96 Å. At a charge of −1, with one unpaired electron and 81% of the atoms' spin on two N, it has 4 N at 2.03 to 2.09 Å, where Ti had 4 N at 1.89 to 1.96 Å. At a charge of 0, it has 4 N at 2.04 to 2.34 Å, where Ti had 4 N at 1.89 to 1.96 Å, and one N atom has moved 0.7 Å away from the defect's site. At a charge of +1, with one unpaired electron and 80% of the atoms' spin on two N, it has 3 N at 2.02 to 2.06 Å, where Ti had 4 N at 1.89 to 1.96 Å (of which 1 N is now 2.58 Å away), and one N atom has moved 0.9 Å away from the defect's site, and two N have formed a bond of 1.46 Å. At a charge of +2, with two unpaired electrons and 80% of the atoms' spin on two N, it has 3 N at 2.00 to 2.02 Å, where Ti had 4 N at 1.89 to 1.96 Å (of which 1 N is now 2.85 Å away), and one N atom has moved 1.0 Å away from the defect's site, and two N have formed a bond of 1.34 Å.", "At a charge of +4 it or the atoms near it can rearrange, but the best such structure that was found misses being stable by 0.30 eV where it comes nearest: it has 4 N at 1.93 to 2.33 Å, where Ti had 4 N at 1.89 to 1.96 Å, and lies 0.3 Å off the site, and one N atom has moved 1.7 Å off its site, and two N have formed a bond of 1.32 Å.", "These energies put the crystal 34 meV per atom above its competing phases of other formulas, so it is taken as level with them, which narrows the chemical potentials' range or fixes them.", "At a charge of −2 the defect can capture a hole from the valence-band top, which frees 1.69 eV. The atoms then move, by 1.4 amu^½ Å in mass-weighted distance, and give 0.56 eV to phonons, so the emission peaks at 1.13 eV. Of that relaxation, 0.22 eV is the correction for the cell's size, mostly for the ions' polarisation beyond it. The motion and its forces are only those within the cell. By the forces that set off that motion, the phonons' mean energy is 49 meV, and so the Huang–Rhys factor is 11. That makes the band 0.39 eV wide at half its height in the cold, and 0.45 eV at 300 K. The two states' parabolas cross 0.57 eV up, which is the classical barrier to capture without light. Any error in HSE06's gap passes into these energies. Stiff modes rule the phonons' mean energy, so the Huang–Rhys factor is a lower bound. The hole is taken from its band's edge, though by this method it first traps itself in this crystal, by 0.30 eV, which would lower the zero-phonon line by as much. In our tests in GaN, this method's emission peaks were 0.15 to 0.9 eV too low.", "At a charge of +1, but for the move of the valence-band top to HSE06's, holes are bound hardly more deeply than in the perfect crystal, if at all, and may lie on the host. So that charge isn't counted. Whether a charge more positive than 0 is stable isn't known, since that turns on an energy that this method can't give.", "These numbers aren't settled, and are only for information. With the Fermi level at the valence-band top, the formation energy came out at 2.22 eV at a charge of +4, 2.28 eV at +3, 1.92 eV at +2 and 2.38 eV at +1. Counted from the valence-band top, the runs put the level (+2/+1) at 0.47 eV and the level (+1/0) at 0.84 eV."], "on_the_method": {"known_error": "This sort of defect wasn't checked systematically, but donors' levels deeper than 0.1 eV were 0.4 eV from measured ones on average, and anion vacancies' 0.6 eV; formation energies were 0.5 eV off for Schottky and Frenkel pairs, nearly all in halides, and a like calculation of neutral oxygen vacancies was 0.8 eV off."}}, "run_times": {"this_property": ["Our DFT code, r²SCAN single point (18 atoms, 60 k-points): 14 s on 4 vCPUs (Intel Xeon 6975P-C).", "Our DFT code, HSE06 single point with band energies (18 atoms, 60 k-points, bands at 1 k-point): 93 s on 16 vCPUs (Intel Xeon).", "Our DFT code, r²SCAN single point with band energies (18 atoms, 120 k-points, bands at 4 k-points): 26 s on 4 vCPUs (Intel Xeon Platinum 8488C).", "Our DFT code, r²SCAN DFPT Γ-point phonons, permittivity and Born charges with their ground state (18 atoms, 75 k-points, further k-points of its own for the field's response): 61 s on 16 vCPUs (AMD EPYC).", "pydefect, finite-size charge corrections, 39 runs: 1 to 4 s each on 4 vCPUs, summing to 98 s.", "Its runs, timed or not, include those on the perfect crystal, and any on an element, but not those behind its hull of competing phases."]}}